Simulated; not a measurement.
{"formula": "Ni8RuPt2", "space_group": "P-1", "property": "Bader charges", "method": {"name": "r²SCAN, with Bader's analysis of the density", "program": "our DFT code", "known_error": "In our tests on over 100 crystals, our DFT code's and VASP's mean charges of an element differed by 0.01 e in the median, and by about 0.3 e at most, in perchlorates, where our DFT code's match a calculation with all the electrons."}, "notes": ["Sites are numbered by element in the order of the structure's list, and are given only where an element's atoms differ by 0.05 e or more.", "A Bader charge is not an oxidation state: in a salt it's usually smaller, and in an alloy it also counts how the atoms share the space.", "Our own script averages the atoms' charges, and gives any maximum of the density on a bond between two like atoms of a non-metal or metalloid to those atoms.", "Electrons between the atoms, as in an electride, count as an atom's unless the density has a maximum there.", "The values leave out spin–orbit coupling.", "The remaining notes are on the crystal's structure and ground state.", "The magnetic orders were compared without spin–orbit coupling, which is strong on Ru, and can change which is lowest.", "r²SCAN can give a metal moments that are too large, or that the real one lacks, and can choose the wrong order."], "structure": {"cell": {"a": 4.428, "b": 4.427, "c": 6.796, "alpha": 96.38, "beta": 90.71, "gamma": 99.25}, "sites": [["Ni", "2i", 0.0895, 0.5423, 0.1819], ["Ni", "2i", 0.1803, 0.0982, 0.3642], ["Ni", "2i", 0.2625, 0.6325, 0.5459], ["Ni", "2i", 0.4553, 0.7251, 0.9067], ["Ru", "1a", 0, 0, 0], ["Pt", "2i", 0.3702, 0.185, 0.7234]], "relaxed_in": "r²SCAN", "starting_structure": "a calculated one from the Alexandria database"}, "values": {"mean_charges_e": {"Ni": 0.16, "Ru": 0.04, "Pt": -0.67}, "charges_of_unlike_sites_e": {"Ni1": 0.13, "Ni2": 0.17, "Ni3": 0.18, "Ni4": 0.18}, "mean_basin_volumes_Å3": {"Ni": 10.4, "Ru": 14.0, "Pt": 16.5}}, "ground_state": {"method": "r²SCAN", "program": "our DFT code", "energy_above_hull_meV_per_atom": 49, "magnetic_order": "ferromagnetic"}, "run_times": {"this_property": ["Our DFT code, r²SCAN single point with Bader charges (11 atoms, 704 k-points, spin-polarised): 94 s on 16 vCPUs (AMD EPYC)."]}}